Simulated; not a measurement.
{"formula": "Ag2Cr3SbS8", "space_group": "R-3m", "property": "magnetic ordering temperature, exchange couplings and magnons", "method": {"name": "r²SCAN fit to collinear orders' energies, with a classical Monte Carlo", "program": "The DFT code and UppASD 6.0.2", "known_error": "On insulators in our tests, it came within a quarter of the measured ordering temperature for 8 of 17, and was mostly too high."}, "notes": ["The couplings are from the energies of collinear orders, with the relaxed crystal held. 14 runs were made, in cells of up to 28 atoms. The k-meshes have 72 to 125 points.", "The Curie–Weiss temperature is much rougher than an ordering temperature, and can have the wrong sign where couplings compete.", "A coupling's neighbours are the number of such pairs that an atom of its first site has, on average.", "With the same couplings, quantum spins S would have mean-field and Curie–Weiss temperatures (S + 1)/S times as large as these classical ones.", "For Cr, Mn, Fe and Ni, r²SCAN's couplings are about 1.2 to 2.2 times too strong (judging by Alaei et al., arXiv:2504.15764). Classical spins order too low, which partly hides that in the temperature.", "The values leave out spin–orbit coupling.", "The remaining notes are on the crystal's structure and ground state.", "r²SCAN can choose the wrong magnetic order, or give one to a crystal that really has none."], "caution": "Some of these results are doubtful; see the notes after them.", "values": {"neel_temperature_K": 154, "mean_field_temperature_K": 231, "curie_weiss_temperature_K": 116, "model_keeps_the_order": true, "magnon_bandwidth_meV": 60, "fastest_magnon_speed_km_per_s": 9.4, "slowest_magnon_speed_km_per_s": 6.3, "mean_spins_with_what_they_induce_μB": {"Cr": 2.9}, "chief_couplings": [{"pair": "Cr–Cr", "distance_Å": 3.63, "neighbours": 4, "spins": "parallel", "J_meV": 12.2}, {"pair": "Cr–Cr", "distance_Å": 6.39, "neighbours": 4, "spins": "opposed", "J_meV": -4.1}, {"pair": "Cr–Cr", "distance_Å": 7.25, "neighbours": 4, "spins": "parallel", "J_meV": -1.2}, {"pair": "Cr–Cr", "distance_Å": 7.25, "neighbours": 2, "spins": "parallel", "J_meV": 0.5}, {"pair": "Cr–Cr", "distance_Å": 7.34, "neighbours": 2, "spins": "opposed", "J_meV": 1.8}, {"pair": "Cr–Cr", "distance_Å": 7.34, "neighbours": 4, "spins": "opposed", "J_meV": -0.5}]}, "structure": {"cell": {"a": 7.252, "c": 18.098}, "sites": [["Ag", "6c", 0, 0, 0.3672], ["Cr", "9d", 0.5, 0, 0.5], ["Sb", "3a", 0, 0, 0], ["S", "6c", 0, 0, 0.2333], ["S", "18h", 0.1538, 0.8462, 0.0916]], "relaxed_in": "r²SCAN", "starting_structure": "a guess, made by putting other elements into another crystal's structure, and relaxing or resizing it with learned potentials"}, "ground_state": {"method": "r²SCAN", "program": "dft", "energy_above_hull_meV_per_atom": 0, "magnetic_order": "antiferromagnetic"}, "notes_on_the_results": {"notes": ["They are fitted to E = −Σ J e·e over pairs of unit vectors, so a positive J favours parallel spins. There are 7 couplings, out to 7.3 Å, which take in those of longer bonds. Of the couplings, 1 is too small to tell from none, and taken as none. The fit misses the energies by 0.25 meV per spin, where those energies span 44 meV per spin. In this method it is a metal, whose couplings can reach much further than these cells show, so the fit is rougher than an insulator's.", "All of one atom's couplings add up to: Cr +59.8 meV. In such a sum each counts as positive where it favours this order. In the model, parallel spins lie 15 meV per spin above this order, with the structure held.", "In the model this order is stable against every small turn, so no spiral, canting or other order lies lower.", "The magnons are from linear spin-wave theory without anisotropy. The higher magnons would be broadened by the electrons' spin flips.", "The remaining notes are on the crystal's structure and ground state.", "The ground state's band edges weren't searched for again with spin–orbit coupling, so its gap with that may be too wide.", "Calculated moments can open a gap as narrow as this crystal's in one that is really a metal, as r²SCAN's do in TaSe₂, though a real gap may also be wider."]}, "run_times": {"this_property": ["r²SCAN single point, 13 runs (spin-polarised): from 11 s (14 atoms, 5×5×5 k-mesh) to 45 s (28 atoms, 72 k-points) on 16 vCPUs (AMD EPYC), summing to 5.6 min.", "r²SCAN single point (14 atoms, 5×5×5 k-mesh, spin-polarised): 26 s on 4 vCPUs (AMD EPYC).", "UppASD, classical Heisenberg Monte Carlo temperature scan with the model's ground state and spin waves (6 spins and 60 couplings per cell, supercells of some thousands of spins): 15 s on 16 vCPUs (Intel Xeon).", "Together these used 95 vCPU-minutes."]}}